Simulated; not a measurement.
{"formula": "Cr6AlP", "space_group": "Pm-3", "property": "relaxed structure and formation energy", "method": {"name": "r²SCAN", "program": "dft", "known_error": "On magnetic metals in our tests, it missed measured formation enthalpies by 0.08 eV per atom and volumes by 2% on average. Its competing phases and elements may have used any of our builds. Put on one zero, their energies agreed within 0.13 meV per atom in nine of ten, but about one magnetic run in fifty ended in another state."}, "notes": ["A learned potential took the relaxation's first steps, and DFT finished it. No distortion of lower symmetry was looked for, except any that an order of spins or orbitals brings, so the crystal may be unstable against one.", "The hull is built from a list of measured and predicted phases of these elements, in the same method. Most of those were relaxed by a learned potential and then loosely by DFT, which in a few left the potential's cell as it was.", "In our tests the cohesive energies of 22 transition metals missed by 0.4 eV per atom on average, and a compound carries its elements' errors in proportion.", "The states at the Fermi level are averaged over about 0.1 eV.", "Our list of phases has no other structure of this formula, so none was compared.", "r²SCAN puts the magnetic metals Cr, Fe and Co too low in energy beside many of their compounds, so one that has been made can seem unstable, most of all where that element is among its competing phases. In our tests, the formation energies of CoSb, Co₂P, Zr₂Co, HfCo₂, FeGe, FeSi and Cr₃Si lay about 0.1 to 0.2 eV per atom above measured ones, but those of Pt's alloys with Cr or Fe (CrPt₃, FePt, FePt₃ and Fe₃Pt) lay about as far below.", "r²SCAN can give a metal moments that are too large, or that the real one lacks, and can choose the wrong order."], "caution": "Some of these results are doubtful; see the notes after them.", "structure": {"cell": {"a": 4.554}, "sites": [["Cr", "6f", 0.2564, 0, 0.5], ["Al", "1a", 0, 0, 0], ["P", "1b", 0.5, 0.5, 0.5]], "relaxed_in": "r²SCAN", "before_relaxation": {"source": "a calculated one, made by putting other elements into a structure from the Materials Project or the Crystallography Open Database and relaxing it with the learned potential PET-OMat", "space_group": "Pm-3", "cell": {"a": 4.531}, "sites": [["Cr", "6f", 0.2579, 0, 0.5], ["Al", "1a", 0, 0, 0], ["P", "1b", 0.5, 0.5, 0.5]]}}, "values": {"formation_energy_eV_per_atom": -0.059, "energy_above_hull_meV_per_atom": 164, "cohesive_energy_eV_per_atom": 3.55, "band_gap_eV": 0.0, "states_at_fermi_level_per_eV_per_atom": 0.6, "unenhanced_sommerfeld_coefficient_mJ_per_K2_per_mol_of_atoms": 1.4, "density_g_per_cm3": 6.51, "volume_Å3_per_atom": 11.8, "magnetic_order": "antiferromagnetic", "kind_of_order_is_decided_in_this_method": true, "net_moment_μB_per_formula_unit": 0.0, "dimensions_of_bonding": 3, "is_polar": false, "nearest_neighbours_Å": {"Cr–Cr": 2.22, "Cr–P": 2.53, "Cr–Al": 2.56}, "neighbours": {"Cr": "10 Cr (1 at 2.22, 1 at 2.34 and 8 at 2.79 Å), 2 P at 2.53 Å and 2 Al at 2.56 Å", "Al": "12 Cr at 2.56 Å [icosahedron]", "P": "12 Cr at 2.53 Å [distorted PCr₁₂ icosahedron]"}, "lowest_mixture_of_other_formulas": [{"formula": "Cr4Al", "space_group": "I4/m", "share_of_atoms": 0.625, "formation_energy_eV_per_atom": -0.113, "structure_is_from": "Alexandria"}, {"formula": "Cr2P", "space_group": "P-62m", "share_of_atoms": 0.375, "formation_energy_eV_per_atom": -0.406, "structure_is_from": "the Materials Project"}], "energy_above_that_mixture_meV_per_atom": 164}, "notes_on_the_results": {"notes": ["The formation energy is relative to antiferromagnetic bcc Cr, fcc Al and black P (measured enthalpies usually start from red P or else from white P, which lies higher).", "In its magnetic order, a distortion strains the crystal by up to 0.6% and shifts atoms by up to 0.01 Å, which is averaged out in the structure that is given."]}, "run_times": {"relaxation_and_ground_state": ["The learned potential PET-OMat, first guess at the structure, which DFT may not use (8 atoms): 10 s on 4 vCPUs (AMD EPYC).", "r²SCAN single point, 13 runs (8 atoms): from 8 s (432 k-points, light settings) to 42 s (432 k-points, spin-polarised, light settings) on 4 vCPUs (Intel Xeon), summing to 4.4 min.", "r²SCAN single point, 11 runs (spin-polarised): from 5 s (16 atoms, 6×6×6 k-mesh, light settings) to 23 s (16 atoms, 216 k-points, light settings) on 16 vCPUs, summing to 2.4 min.", "r²SCAN relaxation, 2 runs (8 atoms, 432 k-points): 13 s (5 steps) and 24 s (6 steps) on 4 vCPUs (Intel Xeon).", "r²SCAN relaxation, 2 runs (8 atoms, 432 k-points, spin-polarised): 55 s (10 steps) and 68 s (13 steps) on 16 vCPUs (Intel Xeon).", "r²SCAN single point with band energies (8 atoms, 1,024 k-points, bands at 342 k-points, spin-polarised): 17 s on 16 vCPUs (AMD EPYC).", "Together these used 97 vCPU-minutes."]}}